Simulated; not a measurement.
{"material": "amorphous HfSiO₄", "defect": "interstitial Ni", "method": "These results are calculated by density functional theory, in the hybrid HSE06 unless a key names another functional. The film is modelled by 6 periodic cells, with no surface, which were chosen from 8 for a low energy, a wide gap and few dangling bonds. First the learned potential PET-MAD-S 1.6 quenched them from the melt at about 70 K/ps, with springs to keep hot anions from pairing. r²SCAN then aged each by keeping whichever of over 100 local disturbances lowered it, and r²SCAN+rVV10 relaxed it to zero stress. Plain r²SCAN then relaxed its atoms once more. Each site is a random hollow of a cell. The film only relaxes about the defect, and isn't melted or annealed with it, so an impurity that was there during growth may be bonded otherwise. The search can move the defect by a bond or more, and to another place at each charge. Our plane-wave PAW DFT code relaxed each charge at fixed volume and spin, first in r²SCAN (500 eV) from distorted starts and from the neighbouring charges' structures, and then in HSE06 (450 eV) from the best of those, at Γ. Spin–orbit coupling and zero-point motion are left out. Charged cells have Kumagai and Oba's correction, and vertical levels that of Gake et al., both in our own code, with the film's dielectric constants from perturbation theory in r²SCAN, at Γ in one to three of its cells.", "known_error": "In our tests, mostly on vacancies, H and main-group guests in oxides and nitrides, a site's thermodynamic level in HSE06 moved by 0.05 eV in VASP at the same structures (root mean square), by 0.2 in a cell four times as large, and by 0.2 with 60% more starts, which moved a mean of six sites by 0.1. Most hardly moved, and a few by 1 eV or more. Those starts moved HSE06's vertical levels by 0.4 eV, and formation energies in both HSE06 and r²SCAN by 0.2, apart from two sites in Si₃N₄. Where we compared them, HSE06's gaps of such cells lay from about 1.5 eV under measured ones (SiO₂ and AlN) to about 1 over (Nb₂O₅), so whether a level near an edge is in a real film's gap isn't settled.", "check_against_measurements": "In HSE06, eleven vertical levels in amorphous oxides were 0.9 eV from measured absorption, photoemission and detrapping energies (root mean square), which misses our bar of 0.6, though an absorption also has the attraction that these leave out. The error in a change was 1.2 eV, against 2.1 for predicting none. HSE06's thermodynamic levels in two silicate glasses failed against redox potentials in melts: under 80% of pairs were in order, and changes were worse than predicting none. A melt compensates each charge and these cells don't, and the errors follow the defect's charge, by about 1 eV for each unit.", "definitions": "A level is the Fermi level at which two relaxed charges are equal in energy, whatever barrier lies between them. A vertical level keeps the atoms of its first charge, and has no attraction between electron and hole. Each method's edges are its own highest filled and lowest empty levels of the same cell with nothing added. They can be tail states, and they and the film's own traps can lie on the miscoordinated atoms that a fast quench leaves. U is the level at which a charge gains an electron less that at which it loses one. It is given only at sites where every carrier is on or beside the defect, and the spin on the Ni changes in both steps with no bond between anions made or broken, so its mean needn't be the difference of the mean levels. A carrier counts as spread if under about half of it lies in a sphere of 15 atoms' volume. So small a cell can't hold a shallow, hydrogen-like state. A state with no unpaired electron is spin-restricted. Each method has its own state of each charge, which is the lowest that it found, except that one with a spread carrier has to be 0.7 eV lower to count, and one with a carrier trapped elsewhere 0.5 eV. Charges that weren't tried can be lower, as the film itself can trap further carriers. A bond is any contact within 0.45 Å of the covalent radii's sum that no third atom bridges at over 80°. Formation energies have the Fermi level at the method's own valence edge, and exchange atoms with fcc Ni. They leave out what the glass itself gained, where undoing the defect shows a gain. If the Ni held all the change, its formal valence would be the charge. An atom's spin or share is that in its Voronoi cell.", "charges_tried": ["+3", "+2", "+1", "0"], "charges_left_out_as_too_large_for_the_cell": ["+4"], "site": "2 of 6", "place_angstrom": [3.46, 4.11, 10.0], "the_host_cells_atoms_by_number_of_bonds_in_r2scan": {"Hf": {"5": 3, "6": 8, "7": 5, "8": 2}, "O": {"2": 35, "3": 32, "4": 5}, "Si": {"4": 18}}, "structure_before_relaxing_made_from_the_r2scan_host": {"lattice_angstrom": [[11.216, -0.168, -0.146], [-0.168, 11.274, -0.493], [-0.139, -0.49, 11.715]], "positions_angstrom": {"Hf1": [1.93, 1.25, 8.39], "Hf2": [2.91, 9.06, 1.54], "Hf3": [10.09, 8.39, 4.92], "Hf4": [0.16, 4.84, 1.02], "Hf5": [9.53, 5.81, 10.0], "Hf6": [2.87, 10.13, 9.76], "Hf7": [6.29, 4.38, 2.33], "Hf8": [3.73, 6.86, 9.02], "Hf9": [10.75, 9.46, 1.72], "Hf10": [5.75, 0.67, 1.84], "Hf11": [1.45, 8.65, 7.02], "Hf12": [9.83, 2.53, 3.53], "Hf13": [9.43, 9.12, 8.58], "Hf14": [6.83, 5.53, 8.17], "Hf15": [1.08, 7.36, 10.75], "Hf16": [6.08, 7.21, 0.32], "Hf17": [0.97, 0.13, 5.03], "Hf18": [6.47, 8.53, 9.3], "O19": [9.74, 5.62, 2.14], "O20": [7.27, 0.01, 6.18], "O21": [1.06, 9.47, 5.3], "O22": [1.35, 10.7, 2.19], "O23": [5.61, 6.73, 10.04], "O24": [9.31, 8.12, 2.23], "O25": [11.22, 6.27, -0.28], "O26": [7.49, 9.39, 7.6], "O27": [4.58, 8.04, 1.12], "O28": [2.6, 1.83, 1.89], "O29": [9.45, 2.21, 8.17], "O30": [4.78, 4.81, 3.42], "O31": [7.71, 4.03, 3.76], "O32": [6.89, 4.81, 6.34], "O33": [3.09, 2.79, 7.92], "O34": [0.94, 1.02, 6.74], "O35": [7.64, 3.45, 0.33], "O36": [2.51, 5.75, 4.5], "O37": [10.19, -0.3, 8.95], "O38": [7.93, 9.89, 9.94], "O39": [8.47, 1.25, 4.09], "O40": [7.17, 4.47, 9.86], "O41": [9.7, 3.88, 11.03], "O42": [3.83, 0.64, 9.33], "O43": [7.16, 6.43, 2.04], "O44": [5.62, 9.14, 5.75], "O45": [0.48, 1.97, 9.48], "O46": [6.55, 2.37, 5.43], "O47": [9.89, 2.95, 1.48], "O48": [4.76, 4.96, 8.35], "O49": [11.25, 4.01, 7.08], "O50": [0.69, 6.78, 6.68], "O51": [2.0, 0.77, -0.49], "O52": [8.05, 7.11, 8.97], "O53": [5.71, 2.35, 10.27], "O54": [11.26, 1.35, 3.76], "O55": [1.95, -0.84, 8.53], "O56": [7.51, 0.28, 1.08], "O57": [3.42, 7.96, 6.87], "O58": [9.55, 10.2, 0.39], "O59": [0.28, 7.05, 3.86], "O60": [8.51, 6.8, -0.02], "O61": [8.97, 4.82, 8.13], "O62": [2.76, 0.8, 4.42], "O63": [4.92, 6.66, 5.15], "O64": [4.0, 4.26, 5.93], "O65": [10.4, 7.92, 9.88], "O66": [4.52, 8.95, 9.31], "O67": [2.79, 6.28, 10.58], "O68": [2.41, 8.95, 11.32], "O69": [0.91, 8.43, 1.08], "O70": [9.02, 3.35, 5.86], "O71": [3.8, 10.9, 1.83], "O72": [0.2, 5.91, 9.16], "O73": [5.77, 7.29, 7.58], "O74": [6.1, 0.27, 3.76], "O75": [1.98, 8.13, 9.0], "O76": [10.45, 9.96, 3.64], "O77": [1.57, 5.7, 2.08], "O78": [9.32, 1.36, 10.7], "O79": [4.89, 0.57, -0.14], "O80": [2.42, 5.34, 7.86], "O81": [9.3, 6.49, 4.73], "O82": [10.82, 4.25, 3.93], "O83": [3.54, 2.85, -0.38], "O84": [6.97, 9.04, -0.13], "O85": [8.25, 8.99, 5.14], "O86": [5.72, 2.57, 1.97], "O87": [-0.79, 8.85, 7.06], "O88": [5.74, 5.06, 0.31], "O89": [2.63, 7.98, 3.17], "O90": [1.11, 3.29, 0.37], "Si91": [7.08, 0.92, 4.85], "Si92": [2.23, 2.15, 0.32], "Si93": [10.29, 5.73, 3.76], "Si94": [9.19, 3.06, 0.0], "Si95": [7.47, 3.69, 5.36], "Si96": [4.91, 7.8, 6.26], "Si97": [8.21, -0.95, 0.35], "Si98": [8.7, 6.79, 1.59], "Si99": [3.6, 4.21, 7.48], "Si100": [6.42, 3.61, 10.97], "Si101": [4.05, 5.35, 4.75], "Si102": [7.13, 9.71, 6.02], "Si103": [10.17, 1.27, 9.29], "Si104": [1.81, 6.64, 3.36], "Si105": [4.61, 1.87, -1.09], "Si106": [2.7, 0.56, 2.85], "Si107": [0.77, 5.55, 7.69], "Si108": [9.69, 3.58, 7.34], "Ni109": [3.46, 4.11, 10.0]}}, "gap_in_hse06_ev": 6.01, "gap_in_r2scan_ev": 4.84, "levels": [{"charges": "+3/+2", "above_valence_edge_in_hse06_ev": -0.23, "below_conduction_edge_in_hse06_ev": 6.24, "above_valence_edge_in_r2scan_ev": -0.66, "notes_on_hse06": ["Here it lies below the valence edge, so charge +3 is at best metastable.", "Here the spin changes on the atoms beside the Ni, and hardly on the Ni itself."]}, {"charges": "+2/+1", "above_valence_edge_in_hse06_ev": 2.79, "below_conduction_edge_in_hse06_ev": 3.22, "above_valence_edge_in_r2scan_ev": 1.9}, {"charges": "+1/0", "above_valence_edge_in_hse06_ev": 4.18, "below_conduction_edge_in_hse06_ev": 1.83, "above_valence_edge_in_r2scan_ev": 2.9}], "vertical_levels": [{"from_charge": "+3", "to_charge": "+2", "above_valence_edge_in_hse06_ev": 1.28, "below_conduction_edge_in_hse06_ev": 4.73}, {"from_charge": "+2", "to_charge": "+1", "above_valence_edge_in_hse06_ev": 4.44, "below_conduction_edge_in_hse06_ev": 1.57}, {"from_charge": "+1", "to_charge": "+2", "above_valence_edge_in_hse06_ev": 1.14, "below_conduction_edge_in_hse06_ev": 4.87}, {"from_charge": "0", "to_charge": "+1", "above_valence_edge_in_hse06_ev": 2.47, "below_conduction_edge_in_hse06_ev": 3.54}], "u_by_charge_in_hse06_ev": {"+1": 1.39}, "states_in_hse06": [{"charge": "+3", "unpaired_electrons": 3, "carriers": "on or beside the defect", "formation_energy_in_r2scan_ev": -2.49, "correction_included_in_hse06_ev": 1.92, "bonds_of_the_added_Ni": "O at 1.94, O at 1.99, O at 2.06, O at 2.13 Å", "atoms_with_most_spin": [{"atom": "Ni109", "spin": 1.82}, {"atom": "O67", "spin": 0.93, "from_the_added_atom_angstrom": 1.9, "bonds": "Ni at 1.94, Hf at 2.33, Hf at 2.34 Å"}, {"atom": "O27", "spin": 0.1, "from_the_added_atom_angstrom": 2.1, "bonds": "Hf at 1.95, Ni at 2.06, Hf at 2.18 Å"}], "other_minima": [{"uncorrected_energy_over_this_in_hse06_ev": -0.24, "unpaired_electrons": 1, "carriers": "some trapped elsewhere in the film"}], "unpaired_electrons_tried_in_either_method": [1, 3], "starts": {"HSE06": 2, "r²SCAN": 36}, "largest_force_ev_per_angstrom": 0.049, "relaxed_positions_of_atoms_that_moved_over_0.15_angstrom": {"Hf6": [2.96, 10.22, 9.89], "Hf8": [3.81, 6.94, 8.83], "Hf15": [0.91, 7.4, 10.72], "O27": [4.3, 7.56, 1.01], "O28": [2.68, 1.83, 2.05], "O35": [7.56, 3.61, 0.36], "O36": [2.51, 5.66, 4.37], "O42": [3.73, 0.77, 9.41], "O51": [2.04, 0.73, -0.27], "O55": [1.98, -0.88, 8.71], "O56": [7.46, 0.43, 1.0], "O58": [9.45, 10.28, 0.49], "O59": [0.35, 6.98, 3.59], "O62": [2.8, 0.67, 4.51], "O67": [2.81, 6.03, 10.72], "O68": [2.53, 8.74, 11.23], "O75": [2.01, 7.88, 8.99], "O77": [1.89, 5.75, 1.79], "O78": [9.16, 1.43, 10.65], "O81": [9.49, 6.38, 4.74], "O82": [11.01, 4.25, 3.47], "O83": [3.49, 2.93, -0.23], "O84": [6.81, 9.17, 0.03], "O85": [8.33, 8.84, 5.22], "O88": [5.54, 5.13, 0.27], "O90": [1.09, 3.26, 0.56], "Si92": [2.23, 2.13, 0.5], "Si93": [10.36, 5.71, 3.62], "Si104": [1.91, 6.6, 3.23], "Ni109": [3.38, 5.2, 12.38]}}, {"charge": "+2", "unpaired_electrons": 2, "carriers": "on or beside the defect", "lowest_of_the_charges_tried_at_fermi_levels": "below 2.79 eV", "formation_energy_in_r2scan_ev": -3.16, "correction_included_in_hse06_ev": 0.98, "bonds_of_the_added_Ni": "O at 1.94, O at 2.02, O at 2.03, O at 2.17 Å", "atoms_with_most_spin": [{"atom": "Ni109", "spin": 1.79}], "other_minima": [{"uncorrected_energy_over_this_in_hse06_ev": 0.25, "unpaired_electrons": 2}], "unpaired_electrons_tried_in_either_method": [0, 2], "starts": {"HSE06": 3, "r²SCAN": 20}, "largest_force_ev_per_angstrom": 0.037, "relaxed_positions_of_atoms_that_moved_over_0.15_angstrom": {"Hf16": [6.14, 7.38, 0.39], "Hf18": [6.42, 8.57, 9.12], "O23": [5.6, 6.91, 10.12], "O27": [4.33, 7.62, 1.08], "O35": [7.55, 3.64, 0.35], "O36": [2.53, 5.63, 4.34], "O37": [10.07, -0.31, 9.06], "O38": [7.85, 9.63, 10.1], "O42": [3.73, 0.76, 9.39], "O51": [2.01, 0.75, -0.32], "O56": [7.52, 0.5, 0.94], "O58": [9.5, 10.31, 0.51], "O59": [0.37, 6.98, 3.62], "O68": [2.53, 8.84, 11.28], "O77": [1.89, 5.78, 1.78], "O78": [9.13, 1.46, 10.63], "O81": [9.49, 6.4, 4.73], "O82": [11.0, 4.24, 3.52], "O83": [3.48, 2.92, -0.25], "O84": [6.86, 9.23, 0.47], "O85": [8.32, 8.86, 5.2], "O88": [5.54, 5.16, 0.27], "O90": [1.09, 3.27, 0.53], "Si93": [10.37, 5.71, 3.62], "Si97": [8.14, -0.9, 0.5], "Si100": [6.31, 3.73, 10.96], "Si104": [1.93, 6.61, 3.22], "Ni109": [3.36, 5.35, 12.28]}}, {"charge": "+1", "unpaired_electrons": 1, "carriers": "on or beside the defect", "lowest_of_the_charges_tried_at_fermi_levels": "above 2.79 eV and below 4.18 eV", "formation_energy_in_r2scan_ev": -1.25, "correction_included_in_hse06_ev": 0.34, "bonds_of_the_added_Ni": "O at 1.92, O at 1.99, O at 2.02 Å", "atoms_with_most_spin": [{"atom": "Ni109", "spin": 0.99}], "other_minima": [{"uncorrected_energy_over_this_in_hse06_ev": 0.17, "unpaired_electrons": 1}], "unpaired_electrons_tried_in_either_method": [1, 3], "starts": {"HSE06": 2, "r²SCAN": 21}, "largest_force_ev_per_angstrom": 0.038, "relaxed_positions_of_atoms_that_moved_over_0.15_angstrom": {"O27": [4.46, 7.85, 1.05], "O77": [1.72, 5.74, 1.98], "O82": [10.88, 4.25, 3.78], "Ni109": [2.97, 5.9, 12.44]}}, {"charge": "0", "unpaired_electrons": 0, "carriers": "on or beside the defect", "lowest_of_the_charges_tried_at_fermi_levels": "above 4.18 eV", "formation_energy_in_r2scan_ev": 1.65, "bonds_of_the_added_Ni": "O at 1.81, O at 1.87, Hf at 3.08 Å", "unpaired_electrons_tried_in_either_method": [0, 2], "starts": {"HSE06": 1, "r²SCAN": 24}, "largest_force_ev_per_angstrom": 0.026, "relaxed_positions_of_atoms_that_moved_over_0.15_angstrom": {"Hf4": [0.22, 4.94, 0.9], "O25": [10.99, 6.46, -0.21], "Ni109": [2.45, 5.62, 12.22]}}]}